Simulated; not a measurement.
{"formula": "RhHg2", "space_group": "P4/mmm", "property": "plasma frequency and Fermi velocity", "method": {"name": "r²SCAN", "program": "The DFT code and BoltzTraP2 26.3.1", "known_error": "In our tests on 28 metals, its plasma frequencies missed the measured ones by 13% in the median and were mostly too high, most of all in the magnets Fe and FeSn, at 1.7 and 2.6 times the measured."}, "notes": ["BoltzTraP2 interpolated the bands from 288 irreducible k-points. The sums over the Fermi surface are at 300 K, without spin–orbit coupling. The plasma frequency is Drude's, unscreened. All electrons are taken to have one mean free path λ, which isn't calculated. Correlations that make electrons heavier are left out."], "values": {"plasma_frequency_eV": 5.34, "rms_fermi_velocity_1e5_m_per_s": 8.8, "resistivity_times_mean_free_path_1e-16_ohm_m2": 15.5, "lowest_plasma_frequency_eV": 4.74, "highest_plasma_frequency_eV": 5.62, "resistivity_times_mean_free_path_along_best_axis_1e-16_ohm_m2": 14.3, "resistivity_times_mean_free_path_along_worst_axis_1e-16_ohm_m2": 18.7}, "structure": {"cell": {"a": 4.585, "c": 3.03}, "sites": [["Rh", "1a", 0, 0, 0], ["Hg", "2e", 0, 0.5, 0.5]], "relaxed_in": "r²SCAN", "starting_structure": "a measured one from the Crystallography Open Database"}, "ground_state": {"method": "r²SCAN", "program": "dft", "energy_above_hull_meV_per_atom": 9, "magnetic_order": "none"}, "notes_on_the_results": {"notes": ["The plasma frequency is 5.62 eV in the ab plane and 4.74 along c, with a root mean square of 5.34. On their own k-mesh, these sums have 0.30 states per eV and atom at the Fermi level.", "The resistivity times λ is 14.3 × 10⁻¹⁶ Ω m² in the ab plane and 18.7 along c, with a harmonic mean of 15.5."]}, "run_times": {"this_property": ["r²SCAN single point with band energies, 3 runs (3 atoms, 648 k-points): from 8 s (bands at 120 k-points) to 13 s (bands at 288 k-points) on 4 vCPUs (AMD EPYC), summing to 30 s.", "BoltzTraP2, band interpolation and Boltzmann transport, 2 runs (3 atoms, 5 bands): 11 s (288 irreducible k-points) and 12 s (120 irreducible k-points) on 4 vCPUs (AMD EPYC).", "Together these used 3.5 vCPU-minutes."]}}